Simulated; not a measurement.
{"formula": "BaZn5", "space_group": "Cmcm", "property": "vacancy", "of": {"defect": "Zn vacancy", "site": ["Zn", "8g", 0.1942, 0.7716, 0.25], "charge": 0}, "method": {"name": "r²SCAN supercell, relaxed in a fixed cell", "program": "dft", "known_error": "In 25 pure metals the vacancy's energy was 0.3 eV from the measured one on average and up to 1.1 eV off; no alloy or metallic compound was checked, and of magnetic compounds only two oxides, whose O vacancies were 0.3 and 0.9 eV too high."}, "notes": ["It is in a supercell of 48 atoms that repeats every 9.8 Å.", "Its cell was run without spin, so no moment was looked for.", "In the compound the chemical potential of Zn is at most its element's, and wherever it is lower, the vacancy costs less by as much.", "An element's sites are numbered in the order in which the structure lists them."], "structure": {"cell": {"a": 10.789, "b": 8.289, "c": 5.27}, "sites": [["Ba", "4c", 0, 0.1646, 0.25], ["Zn", "4c", 0, 0.58, 0.25], ["Zn", "8e", 0.2978, 0, 0], ["Zn", "8g", 0.1942, 0.7716, 0.25]], "relaxed_in": "r²SCAN", "starting_structure": "a calculated one from the Materials Project"}, "values": {"formation_energy_with_its_atom_put_in_its_element_eV": 1.06, "the_same_with_no_atom_moved_eV": 1.16, "element_as": "hcp Zn (space group P6_3/mmc)", "change_of_net_moment_muB": null}, "ground_state": {"method": "r²SCAN", "program": "dft", "energy_above_hull_meV_per_atom": 0, "magnetic_order": "none"}, "notes_on_the_results": {"notes": ["Of the sites that DFT relaxed, the cheapest is Zn3.", "Relaxing moves the nearest atoms: 7 Zn by between 0.06 Å inwards and 0.11 Å outwards.", "A learned potential (PET-OMat) gave DFT its first guesses, and found no other low minimum by pushing the atoms around this vacancy. Also relaxed: Zn1, 0.14 eV higher (its largest move is Zn's 0.12 Å); Zn2, 0.34 eV higher (its largest move is Zn's 0.07 Å). Part of that comparison is only on the relaxation's coarser k-points."]}, "run_times": {"this_property": ["The learned potential PET-OMat, relaxations of a supercell with a vacancy (47 atoms, 3 defect positions): 44 s on 16 vCPUs (AMD EPYC).", "r²SCAN relaxation in a fixed cell, 4 runs (16 k-points, 4 steps): from 25 s (48 atoms) to 38 s (47 atoms) on 16 vCPUs (AMD EPYC), summing to 2.0 min.", "r²SCAN single point, 5 runs: from 14 s (12 atoms, 576 k-points) to 1.9 min (47 atoms, 144 k-points) on 16 vCPUs (AMD EPYC), summing to 4.4 min.", "r²SCAN single point, 2 runs: 11 s (12 atoms, 64 k-points) and 50 s (47 atoms, 16 k-points) on 4 vCPUs (AMD EPYC).", "Together these used 2.0 vCPU-hours.", "Its runs, timed or not, include those on the perfect crystal, but not any shared ones behind its element's energy."]}}